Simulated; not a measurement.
{"formula": "Ni2CuSn", "space_group": "Fm-3m", "property": "surface energy and work function", "of": {"face": "(1 0 0)", "terminations": ["2 Ni, with CuSn at 1.48 Å beneath it as cut", "CuSn, with 2 Ni at 1.48 Å beneath it as cut"]}, "method": {"name": "r²SCAN on a slab", "program": "dft", "known_error": "In our r²SCAN tests, work functions were 0.2 eV too low on average and up to 0.7 (37 faces of 16 crystals), and five elements' mean surface energies within 21% of measurement; compounds' are untested."}, "notes": ["The slab has no spin, so any moment that Ni would take up at the face is left out.", "The surface stress is rough: in our test on one face of a metal, it went from 0.8 to 1.9 N/m with the mesh and the thickness.", "The cut breaks 22.9 Ni–Cu (2.56 Å), 22.9 Ni–Sn (2.56 Å), 11.4 Cu–Sn (2.96 Å) and 11.4 Ni–Ni (2.96 Å) bonds per nm², for the two new faces together.", "The slab's two sides differ, so its energy and stress are their means, and any pair of numbers is in the order of the terminations.", "The slab is bare and stoichiometric. A learned potential (PET-OMat) chose its cut and starting positions, from which r²SCAN relaxed it, with its middle held. A reconstruction may have been missed, and no other thickness was tried.", "The values leave out spin–orbit coupling.", "The remaining notes are on the crystal's structure and ground state.", "A real form can lie above another if it is made at high pressure or temperature. DFT can also misrank two forms, as r²SCAN puts rutile above anatase, and hcp Co above bcc."], "values": {"mean_surface_energy_J_per_m2": 1.9, "work_function_eV": [4.57, 4.4], "mean_tensile_surface_stress_averaged_over_directions_N_per_m": 2.2, "outer_atoms_move_out_from_slab_middle_A": [{"Ni": -0.14}, {"Cu": -0.12, "Sn": 0.1}]}, "structure": {"cell": {"a": 5.916}, "sites": [["Ni", "8c", 0.25, 0.25, 0.25], ["Cu", "4a", 0, 0, 0], ["Sn", "4b", 0.5, 0.5, 0.5]], "relaxed_in": "r²SCAN", "starting_structure": "a measured one from the Crystallography Open Database", "slab": {"atoms": 20, "thickness_A": 14.8, "surface_cell": {"a": 4.18, "b": 4.18, "gamma": 90.0}}}, "ground_state": {"method": "r²SCAN", "program": "dft", "energy_above_hull_meV_per_atom": 39, "magnetic_order": "none"}, "notes_on_the_results": {"notes": ["Another cut of this face gives 1.82 J/m².", "The remaining notes are on the crystal's structure and ground state.", "Another structure of this formula, one from Alexandria in space group Pmmn, lies 7 meV per atom below the crystal."]}, "run_times": {"this_property": ["The learned potential PET-OMat, first guess at the structure, which DFT may not use (4 atoms): 7 s on 4 vCPUs (AMD EPYC).", "The learned potential PET-OMat, screening and relaxations of candidate slabs, 3 runs (at most 112 atoms): from 41 s (1 face) to 2.0 min (7 faces) on 16 vCPUs (AMD EPYC), summing to 3.5 min.", "r²SCAN relaxation in a fixed cell, 5 runs (cell with vacuum): from 20 s (20 atoms, 81 k-points, 4 steps) to 61 s (40 atoms, 45 k-points, 5 steps) on 16 vCPUs (AMD EPYC), summing to 3.1 min.", "r²SCAN single point, 6 runs: from 20 s (20 atoms, 169 k-points, cell with vacuum) to 69 s (40 atoms, 91 k-points, cell with vacuum) on 16 vCPUs (AMD EPYC), summing to 4.2 min.", "r²SCAN single point, 4 runs: from 26 s (4 atoms, 3,211 k-points) to 1.8 min (8 atoms, 1,976 k-points) on 4 vCPUs (AMD EPYC), summing to 3.5 min.", "Together these used 3.1 vCPU-hours.", "These runs were for 5 cuts of its faces together."]}}